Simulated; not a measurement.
{"formula": "La4PdCu", "space_group": "P4/mcc", "property": "relaxed structure and formation energy", "method": {"name": "r²SCAN", "program": "dft", "known_error": "On alloys and other crystals with few anions or none in our tests, it missed measured formation enthalpies by 0.05 eV per atom and volumes by 1.5% on average. Its competing phases and elements may have used any of our builds. Put on one zero, their energies agreed within 0.13 meV per atom in nine of ten, but about one magnetic run in fifty ended in another state."}, "notes": ["A learned potential took the relaxation's first steps, and DFT finished it. No distortion of lower symmetry was looked for, except any that an order of spins or orbitals brings, so the crystal may be unstable against one.", "The hull is built from a list of measured and predicted phases of these elements, in the same method. Most of those were relaxed by a learned potential and then loosely by DFT, which in a few left the potential's cell as it was.", "In our tests the cohesive energies of 22 transition metals missed by 0.4 eV per atom on average, and a compound carries its elements' errors in proportion.", "The states at the Fermi level are averaged over about 0.1 eV.", "The formation energy is relative to double hcp La, fcc Pd (ferromagnetic in r²SCAN, unlike the real metal; the moments lower that metal by about 10 meV per Pd atom) and fcc Cu.", "Our list of phases has no other structure of this formula, so none was compared."], "caution": "Some of these results are doubtful; see the notes after them.", "values": {"formation_energy_eV_per_atom": -0.294, "energy_above_hull_meV_per_atom": 59, "cohesive_energy_eV_per_atom": 4.25, "band_gap_eV": 0.0, "states_at_fermi_level_per_eV_per_atom": 0.88, "unenhanced_sommerfeld_coefficient_mJ_per_K2_per_mol_of_atoms": 2.07, "density_g_per_cm3": 6.9, "volume_Å3_per_atom": 29.12, "magnetic_order": "antiferromagnetic", "kind_of_order_is_decided_in_this_method": true, "net_moment_μB_per_formula_unit": 0.0, "dimensions_of_bonding": 3, "is_polar": false, "nearest_neighbours_Å": {"La–Cu": 3.15, "La–Pd": 3.15}, "neighbours": {"La": "2 Cu at 3.15 Å, 2 Pd at 3.15 Å and 7 La at 3.59 to 3.82 Å", "Pd": "8 La at 3.15 Å and 2 Pd at 3.26 Å", "Cu": "8 La at 3.15 Å and 2 Cu at 3.26 Å"}, "lowest_mixture_of_other_formulas": [{"formula": "La7Pd3", "space_group": "P6_3mc", "share_of_atoms": 0.556, "formation_energy_eV_per_atom": -0.534, "structure_is_from": "the Materials Project"}, {"formula": "La2Cu", "space_group": "Pnma", "share_of_atoms": 0.333, "formation_energy_eV_per_atom": -0.115, "structure_is_by_analogy": true}, {"formula": "LaCu", "space_group": "Pnma", "share_of_atoms": 0.111, "formation_energy_eV_per_atom": -0.162, "structure_is_from": "the Materials Project"}], "energy_above_that_mixture_meV_per_atom": 59}, "structure": {"cell": {"a": 7.321, "c": 6.52}, "sites": [["La", "8m", 0.177, 0.3232, 0], ["Pd", "2a", 0, 0, 0.25], ["Cu", "2c", 0.5, 0.5, 0.25]], "relaxed_in": "r²SCAN", "before_relaxation": {"source": "a calculated one from the Alexandria database", "space_group": "P4/mcc", "cell": {"a": 7.299, "c": 6.534}, "sites": [["La", "8m", 0.1742, 0.3253, 0], ["Pd", "2a", 0, 0, 0.25], ["Cu", "2c", 0.5, 0.5, 0.25]]}}, "notes_on_the_results": {"notes": ["DFT often gives a metal weak moments that the real one lacks, so this one's may not be real."]}, "run_times": {"relaxation_and_ground_state": ["The learned potential PET-MAD, first guess at the structure, which DFT may not use (12 atoms): 10 s on 4 vCPUs (AMD EPYC).", "r²SCAN single point, 6 runs (12 atoms): from 16 s (96 k-points, light settings) to 95 s (96 k-points, spin-polarised, light settings) on 4 vCPUs (Intel Xeon), summing to 5.5 min.", "r²SCAN single point, 5 runs (spin-polarised): from 43 s (24 atoms, 48 k-points, light settings) to 85 s (12 atoms, 96 k-points, light settings) on 16 vCPUs (Intel Xeon), summing to 5.2 min.", "r²SCAN relaxation, 2 runs (12 atoms, spin-polarised): 57 s (108 k-points, 6 steps) and 1.9 min (250 k-points, 5 steps) on 16 vCPUs (Intel Xeon).", "r²SCAN single point with band energies (12 atoms, 250 k-points, bands at 142 k-points, spin-polarised): 86 s on 16 vCPUs (Intel Xeon).", "Together these used 2.9 vCPU-hours."]}}